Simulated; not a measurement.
{"formula": "CaScNi2Al4", "space_group": "Amm2", "property": "electric field gradients and quadrupole couplings", "method": {"name": "r²SCAN", "program": "our DFT code", "known_error": "In our tests on 74 crystals, 83 quadrupole couplings of various elements lay typically 10% from the measured ones, and within 25% four times in five, though small ones can be far off."}, "notes": ["The gradients are for atoms at rest. Vzz is the tensor's principal value of largest size. A coupling is the size of eQVzz/h, for the isotope's tabulated quadrupole moment Q (Stone, IAEA, INDC(NDS)-0833, 2021). A site's number counts its element's sites in the structure's order."], "caution": "Some of these results are doubtful; see the notes after them.", "structure": {"cell": {"a": 6.882, "b": 4.01, "c": 9.82}, "sites": [["Ca", "2a", 0, 0, 0], ["Sc", "2b", 0.5, 0, 0.119], ["Ni", "2a", 0, 0, 0.2757], ["Ni", "2b", 0.5, 0, 0.8468], ["Al", "4c", 0.2015, 0, 0.7166], ["Al", "4c", 0.3096, 0, 0.4013]], "relaxed_in": "r²SCAN", "starting_structure": "a calculated one from the Open Quantum Materials Database"}, "values": {"sites": {"Ca": {"Vzz_1e21_V_per_m2": -2.46, "asymmetry": 0.86, "isotope": "43Ca", "quadrupole_coupling_size_MHz": 2.43, "highest_NQR_line_MHz": 0.479}, "Sc": {"Vzz_1e21_V_per_m2": -3.85, "asymmetry": 0.72, "isotope": "45Sc", "quadrupole_coupling_size_MHz": 20.5, "highest_NQR_line_MHz": 4.15}, "Ni1": {"Vzz_1e21_V_per_m2": -2.03, "asymmetry": 0.23, "isotope": "61Ni", "quadrupole_coupling_size_MHz": 7.97, "highest_NQR_line_MHz": 4.02}, "Ni2": {"Vzz_1e21_V_per_m2": -1.85, "asymmetry": 0.4, "isotope": "61Ni", "quadrupole_coupling_size_MHz": 7.26, "highest_NQR_line_MHz": 3.72}, "Al1": {"Vzz_1e21_V_per_m2": 2.0, "asymmetry": 0.34, "Vzz_axis": "at 64° to its shortest bond (to Ni)", "isotope": "27Al", "quadrupole_coupling_size_MHz": 7.09, "highest_NQR_line_MHz": 2.08}, "Al2": {"Vzz_1e21_V_per_m2": 2.26, "asymmetry": 0.02, "Vzz_axis": "along c", "isotope": "27Al", "quadrupole_coupling_size_MHz": 8.03, "highest_NQR_line_MHz": 2.41}}}, "ground_state": {"method": "r²SCAN", "program": "our DFT code", "energy_above_hull_meV_per_atom": 38, "magnetic_order": "none"}, "notes_on_the_results": {"notes": ["By Löwdin's projections, Al1's p orbital along the axis of Vzz holds 0.77 electrons, and the two across it 0.84 each on average; Al2's p orbital along the axis of Vzz holds 0.79 electrons, and the two across it 0.85 each on average. These counts move charge from anions to cations, so they compare only between sites with like neighbours, and to about 0.03 electron. In our tests an imbalance of under 0.2 electron followed the gradient poorly.", "The gradient at Ni1 and Ni2 is less sure than the known error says. In our repeats of gradients over 0.3 × 10²¹ V/m² that passed our other checks, our DFT code's and VASP's sizes differed by over a quarter at 17 of 48 sites of Ni and 12 of 44 of Ir, against 4% of all others.", "At Ca, Sc, Ni1 and Ni2, a coarser mesh of k-points may change the gradient by up to a quarter, or by 0.04 × 10²¹ V/m² where it is small.", "Where the asymmetry is near 1, Vzz's sign and axis say little."]}, "run_times": {"this_property": ["Our DFT code, r²SCAN single point with electric field gradients, 2 runs (8 atoms): 18 s (1,344 k-points) and 37 s (2,880 k-points) on 16 vCPUs (AMD EPYC).", "Our DFT code, r²SCAN single point (8 atoms, 750 k-points): 48 s on 4 vCPUs (AMD EPYC).", "Together these used 18 vCPU-minutes."]}}